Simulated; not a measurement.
{"formula": "Cs4CaNi3F12", "space_group": "R-3m", "property": "orbital make-up of the electronic states", "method": {"name": "r²SCAN+U (U = 2.4 eV on Ni), with Löwdin's projections of the states", "program": "our DFT code", "known_error": "In our tests on eleven compounds of Cr to Ni, VASP's U, which acts on other orbitals than our DFT code's, gave the d states 1 to 9 points more of the valence edge, in one made the lowest empty state another band's, and moved the d states' centre up by up to 0.4 eV and the anion's p down by up to 0.6 in the five where those were compared, while another choice of orbitals often changes a share by 10 to 60% of itself."}, "notes": ["Our DFT code projects the states on free atoms' orbitals, made orthogonal by Löwdin's method, and our own script averages over energy, so counts and shares are approximate.", "A shell's centre is the mean energy of the middle 80% of its filled states, over all its element's atoms, and its marks are the means around their 10% and 90% points. Its count includes its share of the bonds, so a formally empty shell has one too.", "What a shell has below the lowest energy that is counted, as in the 2s bands of N, O and F, is left out, so its count can be short.", "Energies are from the valence-band top, and states are counted down to −12 eV, or −17 for Cs 5p. A shell may have gaps between its marks, so its centre is a mean and needn't be a level. Weight in a distant band can pull a mark far out, and the centre too.", "The U lowers the filled states of the shell that it acts on and raises the empty ones, so these figures depend on its size.", "The shares of the highest filled and the lowest empty state are means over any states that are degenerate with them. Those within 0.3 eV can differ, since a flatter band nearby can outweigh that state.", "The rest of the states lies in shells that aren't named, such as most elements' outer s, or in no orbital, as between the atoms. Most metals' empty p shells aren't projected on, so their neighbours' counts and shares take in part of that weight.", "The empty d shell of Ca is projected on for the shares, and not for the counts.", "The empty d shell of Cs isn't projected on, so the other atoms' shares take in part of that weight.", "The d shell of Ca is wide enough to take in part of the neighbours' states, so its weight in the filled states can be too high.", "These states are calculated without spin–orbit coupling, which would split Cs 5p.", "The remaining notes are on the crystal's structure and ground state.", "In our tests on five chlorides and bromides, the gap in r²SCAN with a U was up to 1.5 eV too narrow. We have tested no fluoride, whose gap may be several eV too narrow.", "r²SCAN+U can choose the wrong magnetic order, or give one to a crystal that really has none."], "caution": "The crystal's structure or ground state is in some doubt; see the notes after the results.", "values": {"filled_shells": {"Cs 5p": {"electrons_per_atom": 6.0, "centre_eV": -5.42, "lower_mark_eV": -5.9, "upper_mark_eV": -3.7}, "Ni 3d": {"electrons_per_atom": 8.2, "centre_eV": -1.6, "lower_mark_eV": -4.5, "upper_mark_eV": -0.2}, "F 2p": {"electrons_per_atom": 5.8, "centre_eV": -2.36, "lower_mark_eV": -4.2, "upper_mark_eV": -0.9}}, "shares_within_0.3_eV_of_the_valence_band_top_percent": {"Ni 3d": 66, "F 2p": 33, "the rest": 1}, "shares_within_0.3_eV_of_the_conduction_band_bottom_percent": {"Ni 3d": 88, "F 2p": 9, "the rest": 2}, "shares_of_the_highest_filled_state_percent": {"Ni 3d": 69, "F 2p": 30, "the rest": 1}, "shares_of_the_lowest_empty_state_percent": {"Ni 3d": 88, "F 2p": 7, "the rest": 4}, "other_spins_edge_below_the_valence_band_top_eV": 0.17, "other_spins_edge_above_the_conduction_band_bottom_eV": 1.05, "top_and_bottom_have_opposite_spins": false}, "structure": {"cell": {"a": 6.222, "c": 30.075}, "sites": [["Cs", "6c", 0, 0, 0.1307], ["Cs", "6c", 0, 0, 0.285], ["Ca", "3a", 0, 0, 0], ["Ni", "3b", 0, 0, 0.5], ["Ni", "6c", 0, 0, 0.4102], ["F", "18h", 0.1414, 0.8586, 0.4564], ["F", "18h", 0.1583, 0.8417, 0.6248]], "relaxed_in": "r²SCAN+U (U = 2.4 eV on Ni)", "starting_structure": "a calculated one from the Materials Cloud three-dimensional crystals database, as copied in the data set Massive Atomic Diversity"}, "ground_state": {"method": "r²SCAN+U", "program": "our DFT code", "energy_above_hull_meV_per_atom": 0, "magnetic_order": "ferromagnetic", "kind_of_order_is_decided_in_this_method": false}, "notes_on_the_results": {"notes": ["The highest energy at which Cs 5p holds most of the states is −5.12 eV, and the next band begins 0.40 eV above that.", "The remaining notes are on the crystal's structure and ground state.", "The magnetic order is undecided, since the lowest states are too close to rank with confidence."]}, "run_times": {"this_property": ["Our DFT code, r²SCAN+U single point with density of states, 2 runs (20 atoms, 5×5×5 k-mesh, 11×11×11 k-mesh for the density of states, spin-polarised): 60 to 79 s each on 16 vCPUs (AMD EPYC).", "Of these, the runs added for the analysis of the shells (methods run: r²SCAN+U) used 16 vCPU-minutes.", "Of these, the runs added for the analysis of the band edges (methods run: r²SCAN+U) used 21 vCPU-minutes.", "A calculation may also rest on runs that weren't added for it."]}}